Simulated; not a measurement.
{"formula": "RbAgFe2Br8", "space_group": "P-3", "property": "orbital make-up of the electronic states", "method": {"name": "r²SCAN+U+rVV10 (U = 2.5 eV on Fe), with Löwdin's projections of the states", "program": "our DFT code", "known_error": "In our tests on eleven compounds of Cr to Ni, VASP's U, which acts on other orbitals than our DFT code's, gave the d states 1 to 9 points more of the valence edge, in one made the lowest empty state another band's, and moved the d states' centre up by up to 0.4 eV and the anion's p down by up to 0.6 in the five where those were compared, while another choice of orbitals often changes a share by 10 to 60% of itself."}, "notes": ["Our DFT code projects the states on free atoms' orbitals, made orthogonal by Löwdin's method, and our own script averages over energy, so counts and shares are approximate.", "A shell's centre is the mean energy of the middle 80% of its filled states, over all its element's atoms, and its marks are the means around their 10% and 90% points. Its count includes its share of the bonds, so a formally empty shell has one too.", "Energies are from the valence-band top, and states are counted down to −12 eV, or −17 for Rb 4p and Br 4p. A shell may have gaps between its marks, so its centre is a mean and needn't be a level. Weight in a distant band can pull a mark far out, and the centre too.", "The U lowers the filled states of the shell that it acts on and raises the empty ones, so these figures depend on its size.", "The shares of the highest filled and the lowest empty state are means over any states that are degenerate with them. Those within 0.3 eV can differ, since a flatter band nearby can outweigh that state.", "The rest of the states lies in shells that aren't named, such as most elements' outer s, or in no orbital, as between the atoms. Most metals' empty p shells aren't projected on, so their neighbours' counts and shares take in part of that weight.", "These states are calculated without spin–orbit coupling, which would split Br 4p and Rb 4p.", "The remaining notes are on the crystal's structure and ground state.", "In our tests on five chlorides and bromides, the gap in r²SCAN with a U was up to 1.5 eV too narrow.", "r²SCAN+U+rVV10 can choose the wrong magnetic order, or give one to a crystal that really has none."], "structure": {"cell": {"a": 6.692, "c": 9.559}, "sites": [["Rb", "1a", 0, 0, 0], ["Ag", "1b", 0, 0, 0.5], ["Fe", "2d", "1/3", "2/3", 0.2506], ["Br", "2d", "1/3", "2/3", 0.0049], ["Br", "6g", -0.0065, 0.3327, 0.323]], "relaxed_in": "r²SCAN+U+rVV10 (U = 2.5 eV on Fe)", "starting_structure": "a calculated one from the Alexandria database"}, "values": {"filled_shells": {"Rb 4p": {"electrons_per_atom": 6.0, "centre_eV": -9.94, "lower_mark_eV": -10.0, "upper_mark_eV": -9.9}, "Ag 4d": {"electrons_per_atom": 9.9, "centre_eV": -2.12, "lower_mark_eV": -3.4, "upper_mark_eV": -0.4}, "Fe 3d": {"electrons_per_atom": 6.0, "centre_eV": -5.82, "lower_mark_eV": -6.5, "upper_mark_eV": -1.8}, "Br 4p": {"electrons_per_atom": 5.5, "centre_eV": -2.03, "lower_mark_eV": -3.8, "upper_mark_eV": -0.7}}, "shares_within_0.3_eV_of_the_valence_band_top_percent": {"Br 4p": 61, "Ag 4d": 31, "Fe 3d": 6, "the rest": 2}, "shares_within_0.3_eV_of_the_conduction_band_bottom_percent": {"Fe 3d": 76, "Br 4p": 20, "Ag 4d": 1, "the rest": 3}, "shares_of_the_highest_filled_state_percent": {"Br 4p": 66, "Ag 4d": 28, "Fe 3d": 5, "the rest": 1}, "shares_of_the_lowest_empty_state_percent": {"Fe 3d": 76, "Br 4p": 18, "the rest": 6}}, "ground_state": {"method": "r²SCAN+U+rVV10", "program": "our DFT code", "energy_above_hull_meV_per_atom": 9, "magnetic_order": "antiferromagnetic"}, "notes_on_the_results": {"notes": ["The highest energy at which Rb 4p holds most of the states is −9.91 eV, and the next band begins 3.35 eV above that."]}, "run_times": {"this_property": ["Our DFT code, r²SCAN+U+rVV10 single point with density of states (24 atoms, 36 k-points, 324-point k-mesh for the density of states, spin-polarised): 3.8 min on 16 vCPUs (Intel Xeon)."]}}